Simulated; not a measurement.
{"formula": "HfCu2Zn", "space_group": "P6_3/mmc", "property": "optical response and colour of a metal", "method": {"name": "r²SCAN", "program": "dft", "known_error": "In our tests on 21 metals, its reflectance near 633 nm missed the measured one by 4 percentage points in the median, but by 19 to 28 in copper, TiN and AuAl₂, and in an earlier test by 38 in VN."}, "notes": ["The spectrum is that of independent particles, without local fields or spin–orbit coupling. The free electrons' damping isn't calculated, but taken as 0.1 eV. The transitions between bands are smeared by 0.1 eV, and their lifetimes, which would smooth peaks and dips, are left out.", "A reflectance is a flat surface's at normal incidence, and the colour is that of its mirror reflection in daylight. They and ε are means over polarisations. The film is free-standing and has that mean ε, and the sunlight is AM1.5G. The sphere is far smaller than the wavelength, and a value for a range is a mean over photon energy. The dip is the lowest clear local minimum from 390 to 750 nm, and its place is only rough.", "r²SCAN puts the filled d bands of Cu too high, so any transitions from them begin too low, in a true metal by some tenths of an eV.", "The lowest plasmon is taken as the first energy at which ε₁ rises through zero with an ε₂ under 2, or under 5 if that zero is sharp. The strongest peak of energy loss can lie far higher. Over 8 eV ε₁ often grazes zero, so the plasmon can be many eV wide, and another zero could have counted. Its energy hasn't been tested against measurement."], "structure": {"cell": {"a": 4.165, "c": 7.862}, "sites": [["Hf", "2c", "1/3", "2/3", 0.25], ["Cu", "4f", "1/3", "2/3", 0.5878], ["Zn", "2a", 0, 0, 0]], "relaxed_in": "r²SCAN", "starting_structure": "a calculated one from the Open Quantum Materials Database"}, "values": {"unscreened_plasma_energy_of_free_electrons_eV": 4.43, "least_unscreened_plasma_energy_over_polarisations_eV": 3.49, "polarisation_of_plasmon_and_onset": "across c", "lowest_plasmon_eV": 14.12, "interband_onset_eV": null, "reflectance_percent": {"450 nm": 47, "550 nm": 45, "633 nm": 41, "650 nm": 41}, "permittivity_at_633_nm": {"ε1": 4.7, "ε2": 13}, "dip_in_reflectance": {"wavelength_nm": 650, "reflectance_percent": 41}, "interband_ε2": {"0.5 eV": 50, "0.75 eV": 32, "1 eV": 24, "1.25 eV": 18, "1.5 eV": 16, "2 eV": 13, "3 eV": 14, "5 eV": 10}, "colour_CIELAB": {"L*": 73, "a*": -3, "b*": -3, "C*": 4}, "sunlight_absorbed_by_an_opaque_piece_percent": 46, "daylight_through_a_10_nm_film_percent": 30, "width_of_hyperbolic_range_eV": 0.0, "absorption_of_a_small_sphere_in_water_um2_per_um3": {"400 to 700 nm": 15, "700 to 1350 nm": 8.1}, "mean_interband_ε2_from_800_to_2500_nm": 26}, "ground_state": {"method": "r²SCAN", "program": "dft", "energy_above_hull_meV_per_atom": 9, "magnetic_order": "none"}, "notes_on_the_results": {"notes": ["The free electrons' plasma energy is 4.43 eV (4.8 across c and 3.5 along c). The plasmon is given for light polarised across c, where the crystal conducts best. That polarisation's ε₁ first rises through zero at 1.71 eV, but with an ε₂ of 11 that is too damped to count as a plasmon. The lowest zero that is sharp, or has little loss, is the plasmon at 14.12 eV.", "Up to 8 eV, the mean ε₂ of the transitions between bands has local peaks of 15 at 2.4 eV and 11 at 4.8 eV. For light polarised across c, the ε₂ of the transitions between bands is already over 1 at 0.3 eV, the lowest energy that is looked at, so no onset is given. A clear window, in which it stays under 1 just above the plasmon, is looked for only where the plasmon lies under 5 eV.", "Between 0.5 and 5 eV, a small sphere of it in water absorbs with its most prominent peak at 1.74 eV, where its cross-section for each volume is 14 μm² per μm³ and ε is 0.67 + 11i for the polarisation that absorbs most. By 5 eV that cross-section has risen further, to 47. The sphere's plasmon needs ε₁ near −3.5 and a small ε₂.", "From 4.00 eV to 5.09 eV, ε₁ is negative for one polarisation and positive for another, and that is the widest of several such stretches. But to count as hyperbolic it has to be larger in size than ε₂ in both, and no such range is 0.05 eV wide. Within that stretch it comes nearest at 4.21 eV, where ε is 1.7 + 8.4i across c and −1.8 + 9.1i along c.", "The remaining notes are on the crystal's structure and ground state.", "The crystal lies 9 meV per atom above another structure of this formula, one from the Materials Project in space group Fm-3m."]}, "run_times": {"this_property": ["r²SCAN single point with independent-particle optics (8 atoms, 726 k-points, 124 bands, k·p interpolation between the k-points): 63 s on 4 vCPUs (Intel Xeon)."]}}